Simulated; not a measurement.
{"formula": "K2Ca(CO3)2", "space_group": "R-3m", "property": "orbital make-up of the electronic states", "method": {"name": "r²SCAN, with Löwdin's projections of the states", "program": "our DFT code", "known_error": "In our tests on 61 crystals, our DFT code and VASP agreed within 0.05 eV on a centre and 1 point on a share nine times in ten, but another choice of orbitals often changes a share by 10 to 60% of itself, and typically moves a centre by 0.1 eV, or by 0.3 for an early metal's d and 0.7 for a metal's p."}, "notes": ["Our DFT code projects the states on free atoms' orbitals, made orthogonal by Löwdin's method, and our own script averages over energy, so counts and shares are approximate.", "A shell's centre is the mean energy of the middle 80% of its filled states, over all its element's atoms, and its marks are the means around their 10% and 90% points. Its count includes its share of the bonds, so a formally empty shell has one too.", "What a shell has below the lowest energy that is counted, as in the 2s bands of N, O and F, is left out, so its count can be short.", "Energies are from the valence-band top, and states are counted down to −12 eV, or −17 for K 3p. A shell may have gaps between its marks, so its centre is a mean and needn't be a level. Weight in a distant band can pull a mark far out, and the centre too.", "The shares of the highest filled and the lowest empty state are means over any states that are degenerate with them. Those within 0.3 eV can differ, since a flatter band nearby can outweigh that state.", "The empty d shell of Ca is projected on for the shares, and not for the counts.", "The d shell of Ca is wide enough to take in part of the neighbours' states, so its weight in the filled states can be too high.", "The remaining notes are on the crystal's structure and ground state.", "The gap in r²SCAN is typically 20 to 30% too narrow, by our tests."], "caution": "Some of these results are doubtful; see the notes after them.", "structure": {"cell": {"a": 5.381, "c": 17.994}, "sites": [["K", "6c", 0, 0, 0.2088], ["Ca", "3a", 0, 0, 0], ["C", "6c", 0, 0, 0.4125], ["O", "18h", 0.1382, 0.8618, 0.5871]], "relaxed_in": "r²SCAN", "starting_structure": "a measured one from the Crystallography Open Database"}, "values": {"filled_shells": {"K 3p": {"electrons_per_atom": 6.0, "centre_eV": -12.08, "lower_mark_eV": -12.2, "upper_mark_eV": -11.9}, "C 2p": {"electrons_per_atom": 1.4, "centre_eV": -6.02, "lower_mark_eV": -6.4, "upper_mark_eV": -5.4}, "O 2p": {"electrons_per_atom": 4.9, "centre_eV": -3.13, "lower_mark_eV": -6.9, "upper_mark_eV": -0.8}}, "shares_within_0.3_eV_of_the_valence_band_top_percent": {"O 2p": 99, "the rest": 1}, "shares_within_0.3_eV_of_the_conduction_band_bottom_percent": {"Ca 3d": 27, "C 2p": 22, "O 2p": 9, "the rest": 42}, "shares_of_the_highest_filled_state_percent": {"O 2p": 100}, "shares_of_the_lowest_empty_state_percent": {"Ca 3d": 19, "C 2p": 7, "O 2p": 2, "the rest": 72}}, "ground_state": {"method": "r²SCAN", "program": "our DFT code", "energy_above_hull_meV_per_atom": 0, "magnetic_order": "none"}, "notes_on_the_results": {"notes": ["The highest energy at which K 3p holds most of the states is −11.81 eV, and the next band begins 3.20 eV above that.", "The rest of the states lies in shells that aren't named, such as most elements' outer s, or in no orbital, as between the atoms. At the conduction-band bottom it is so large that the named shells are a poor description. Most metals' empty p shells aren't projected on, so their neighbours' counts and shares take in part of that weight."]}, "run_times": {"this_property": ["Our DFT code, r²SCAN single point with density of states, 2 runs (11 atoms, 6×6×6 k-mesh, 12×12×12 k-mesh for the density of states): 9 s each on 16 vCPUs (AMD EPYC).", "Of these, the runs added for the analysis of the shells (methods run: r²SCAN) used 2.4 vCPU-minutes.", "Of these, the runs added for the analysis of the band edges (methods run: r²SCAN) used 2.4 vCPU-minutes.", "A calculation may also rest on runs that weren't added for it."]}}